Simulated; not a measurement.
{"formula": "Cs4NpPu3Se8", "space_group": "R-3m", "property": "Bader charges", "method": {"name": "r²SCAN+rVV10, with Bader's analysis of the density", "program": "our DFT code", "known_error": "In our tests on over 100 crystals, our DFT code's and VASP's mean charges of an element differed by 0.01 e in the median, and by about 0.3 e at most, in perchlorates, where our DFT code's match a calculation with all the electrons."}, "notes": ["A Bader charge is not an oxidation state: in a salt it's usually smaller, and in an alloy it also counts how the atoms share the space.", "Our own script averages the atoms' charges, and gives any maximum of the density on a bond between two like atoms of a non-metal or metalloid to those atoms.", "The values leave out spin–orbit coupling.", "The remaining notes are on the crystal's structure and ground state.", "A partly filled 5f shell has several states in r²SCAN, and a calculation can end in one that is up to 0.1 eV per atom above the lowest, with another gap and another ranking of the magnetic orders.", "The ground state's moments on neptunium and plutonium are the spins alone, without the orbital moments that spin–orbit coupling brings. The real moments on neptunium and plutonium, and their order, may be quite different, or they may vanish.", "r²SCAN puts the filled 5f levels of neptunium and plutonium too high and the empty ones too low, so the real gap may be much wider than r²SCAN's.", "r²SCAN+rVV10 can choose the wrong magnetic order, or give one to a crystal that really has none."], "structure": {"cell": {"a": 8.671, "c": 24.871}, "sites": [["Cs", "3a", 0, 0, 0], ["Cs", "9e", 0.5, 0, 0], ["Np", "3b", 0, 0, 0.5], ["Pu", "9d", 0.5, 0, 0.5], ["Se", "6c", 0, 0, 0.2291], ["Se", "18h", 0.1662, 0.8338, 0.563]], "relaxed_in": "r²SCAN+rVV10", "starting_structure": "a calculated one from the Alexandria database"}, "values": {"mean_charges_e": {"Cs": 0.77, "Np": 1.81, "Pu": 1.74, "Se": -1.26}, "mean_basin_volumes_Å3": {"Cs": 38.0, "Np": 22.6, "Pu": 22.2, "Se": 37.3}}, "ground_state": {"method": "r²SCAN+rVV10", "program": "our DFT code", "energy_above_hull_meV_per_atom": 11, "magnetic_order": "antiferromagnetic", "kind_of_order_is_decided_in_this_method": false}, "run_times": {"this_property": ["Our DFT code, r²SCAN+rVV10 single point with Bader charges (32 atoms, 49 k-points, spin-polarised): 4.2 min on 16 vCPUs (Intel Xeon)."]}}